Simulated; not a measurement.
{"formula": "Na2NpF8", "space_group": "I4/mmm", "property": "relaxed structure and formation energy", "method": {"name": "r²SCAN+U (U = 1 eV on Np)", "program": "dft", "known_error": "On 18 oxides and halides of Np and Pu in our tests, each left out of the fit of its elements' energies, it missed measured formation enthalpies by 0.04 eV per atom on average, but, partly against estimated enthalpies, it put some halides 0.05 to 0.27 too low."}, "notes": ["A learned potential took the relaxation's first steps, and DFT finished it. No distortion of lower symmetry was looked for, except any that an order of spins or orbitals brings, so the crystal may be unstable against one.", "The values with spin–orbit coupling rest on a further run, with no atom moved and the spins started along c. All the others leave it out.", "The hull is built from a list of measured and predicted phases of these elements, in the same method. Most of those were relaxed by a learned potential and then loosely by DFT, which in a few left the potential's cell as it was.", "The energies of the metals with a U, and of O₂, F₂ and Cl₂, each have a shift that is fitted to measured formation enthalpies.", "In our tests on halides, partly against estimated enthalpies, the method favoured trivalent Np too much, by up to 0.25 eV per atom, which bears on the energy above the hull.", "The formation energy is relative to bcc Na, Np's fitted energy and F₂'s fitted energy.", "Our list of phases has no other structure of this formula, so none was compared.", "The moments on neptunium are the spins alone, without the orbital moment, which opposes the spin and is usually as large or larger. The real moments on neptunium, and their order, may be quite different, or they may vanish.", "Neptunium has no stable isotope, so this crystal is radioactive.", "The formation energy isn't corrected for spin–orbit coupling.", "In our tests on NpO₂ and PuO₂, the gap in r²SCAN+U was 0.9 to 1.4 eV too narrow (against the measured gaps in McCleskey et al., J. Appl. Phys. 113, 013515, 2013).", "With spin–orbit coupling a gap in r²SCAN+U is usually too narrow, so it needn't be nearer the real one than the gap without.", "r²SCAN+U can choose the wrong magnetic order, or give one to a crystal that really has none."], "caution": "Some of these results are doubtful; see the notes after them.", "values": {"formation_energy_eV_per_atom": -3.076, "energy_above_hull_meV_per_atom": 30, "band_gap_eV": 1.41, "gap_is_direct": false, "least_direct_gap_eV": 1.49, "density_g_per_cm3": 4.59, "volume_Å3_per_atom": 14.31, "magnetic_order": "ferromagnetic", "kind_of_order_is_decided_in_this_method": false, "net_moment_μB_per_formula_unit": 1.0, "band_gap_with_spin_orbit_eV": 1.23, "dimensions_of_bonding": 3, "is_polar": false, "nearest_neighbours_Å": {"Np–F": 2.11, "Na–F": 2.39}, "neighbours": {"Na": "8 F at 2.39 Å [NaF₈ cube]", "Np": "8 F at 2.11 Å [NpF₈ cube]", "F": "1 Np at 2.11 Å and 2 Na at 2.39 Å"}, "shortest_distances_of_other_pairs_Å": {"Na–Np": 3.78, "Na–Na": 3.89}, "lowest_mixture_of_other_formulas": [{"formula": "NpF6", "space_group": "Pnma", "share_of_atoms": 0.636, "formation_energy_eV_per_atom": -3.188, "structure_is_from": "the Materials Project"}, {"formula": "NaF", "space_group": "Fm-3m", "share_of_atoms": 0.364, "formation_energy_eV_per_atom": -2.962, "structure_is_from": "the Materials Project"}], "energy_above_that_mixture_meV_per_atom": 30}, "structure": {"cell": {"a": 5.503, "c": 10.393}, "sites": [["Na", "4d", 0, 0.5, 0.25], ["Np", "2a", 0, 0, 0], ["F", "16m", 0.2209, 0.2209, 0.1183]], "relaxed_in": "r²SCAN+U (U = 1 eV on Np)", "before_relaxation": {"source": "a guess, made by putting other elements into another crystal's structure, and relaxing or resizing it with learned potentials", "space_group": "I4/mmm", "cell": {"a": 5.477, "c": 10.369}, "sites": [["Na", "4d", 0, 0.5, 0.25], ["Np", "2a", 0, 0, 0], ["F", "16m", 0.2216, 0.2216, 0.1186]]}}, "notes_on_the_results": {"notes": ["Another state ties with parallel spins, which are shown by convention.", "The lowest orders that were compared lie within 1 meV per magnetic atom of each other, so in this method the crystal would order only below about 10 K, if at all, unless other pairs of spins couple more strongly.", "Through its 8 F, Na shares edges with 4 Na and 4 Np. Through its 8 F, Np shares edges with 8 Na.", "The relaxed crystal is itself among the listed phases, one built by analogy with a form of Na₂UF₈.", "The magnetic order is undecided, since the lowest states are too close to rank with confidence.", "The gap depends on the order: in r²SCAN+U and on the same k-points, another state, with opposed spins and no net moment, has a gap that is 0.11 eV wider.", "Occupations of the f shells' natural orbitals, out of 1 for each spin, with U = 1 eV on Np: Np, majority 0.99, 0.27, 0.26, 0.21 × 2, 0.14 × 2 and minority 0.26, 0.20 × 2, 0.19, 0.11 × 2, 0.08. These 5f orbitals are found without spin–orbit coupling, which would mix them, so the real states are combinations of them.", "The electrons with a U may settle in several states, and this is the lowest that a search found in this cell.", "The band gap is indirect, from the zone-boundary point k = (0.5, 0.5, 0) to the zone-boundary point k = (0, 0, 1). Both edges of the gap belong to the majority spin. The least direct gap within one spin lies at the zone-boundary point k = (0.5, 0.5, 0). Here k is in the reciprocal axes of the conventional cell."]}, "run_times": {"relaxation_and_ground_state": ["The learned potential PET-OMat, first guess at the structure, which DFT may not use (11 atoms): 9 s on 4 vCPUs (AMD EPYC).", "r²SCAN+U single point, 12 runs: from 5 s (11 atoms, 32 k-points, spin-polarised, light settings) to 48 s (22 atoms, 32 k-points, spin-polarised, light settings) on 4 vCPUs, summing to 2.8 min.", "r²SCAN+U single point, 2 runs (spin-polarised): 16 s (11 atoms, 75 k-points) and 30 s (22 atoms, 128 k-points) on 16 vCPUs (Intel Xeon).", "r²SCAN+U search for the lowest filling of the orbitals, 2 runs (11 atoms, 16 k-points, spin-polarised, light settings): 5 to 11 s each on 4 vCPUs.", "r²SCAN+U relaxation (11 atoms, 75 k-points, spin-polarised, 6 steps): 83 s on 4 vCPUs (Intel Xeon).", "r²SCAN+U single point with band energies (11 atoms, 256 k-points, bands at 61 k-points, spin-polarised): 7 s on 16 vCPUs (AMD EPYC).", "r²SCAN+U single point with band energies, 2 runs (11 atoms, spin-polarised): 18 s (36 k-points, bands at 12 k-points) and 20 s (256 k-points, bands at 29 k-points) on 4 vCPUs (AMD EPYC).", "r²SCAN+U+SOC single point with band energies (11 atoms, 36 k-points, bands at 12 k-points): 50 s on 4 vCPUs (Intel Xeon).", "r²SCAN+U+SOC single point with band energies (11 atoms, 36 k-points, with a search for the band edges over many further k-points): 30 s on 16 vCPUs (AMD EPYC).", "Together these used 47 vCPU-minutes."]}}